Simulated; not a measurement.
{"formula": "Na2NdHoO4", "space_group": "I-4m2", "property": "band gap", "method": {"name": "HSE06, without phonons or spin–orbit coupling", "program": "our DFT code", "known_error": "In our tests on crystals other than halides to which it gave 4 to 6 eV, HSE06 missed 14 measured band gaps by 0.4 eV on average, nearly always too narrow, and 28 edges of absorption by as much, either way."}, "notes": ["Real 4f levels can lie within the gap, and absorb light below it.", "Coordinates of k are in the reciprocal axes of the conventional cell.", "The remaining notes are on the crystal's structure and ground state.", "Nd and Ho are calculated as trivalent, with their 4f electrons held in the core, so those moments and levels are left out. Their PAW files are pslibrary's, regenerated with an added f projector that was set by agreement with VASP."], "structure": {"cell": {"a": 4.653, "c": 10.6}, "sites": [["Na", "2a", 0, 0, 0], ["Na", "2c", 0, 0.5, 0.25], ["Nd", "2b", 0, 0, 0.5], ["Ho", "2d", 0, 0.5, 0.75], ["O", "4e", 0, 0, 0.2711], ["O", "4f", 0, 0.5, 0.5379]], "relaxed_in": "r²SCAN", "starting_structure": "a calculated one from the Open Quantum Materials Database"}, "values": {"band_gap_eV": 5.29, "gap_type": "indirect", "valence_top_at": "zone-boundary point k = (0, 0, 1)", "conduction_bottom_at": "Γ", "least_direct_gap_eV": 5.37, "least_direct_gap_at": "Γ"}, "ground_state": {"method": "r²SCAN", "program": "our DFT code", "energy_above_hull_meV_per_atom": 12, "band_gap_eV": 4.4, "magnetic_order_without_4f_moments": "none"}, "run_times": {"this_property": ["Our DFT code, HSE06 single point with band energies (8 atoms, 75 k-points, bands at 5 k-points): 31 s on 16 vCPUs (AMD EPYC)."]}}